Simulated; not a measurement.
{"formula": "Sc5RuIr4", "space_group": "P4/mmm", "property": "relaxed structure and formation energy", "method": {"name": "r²SCAN", "program": "our DFT code", "known_error": "On alloys and other crystals with few anions or none in our tests, it missed measured formation enthalpies by 0.05 eV per atom and volumes by 1.5% on average. Its competing phases and elements may have used any of our builds. Put on one zero, their energies agreed within 0.13 meV per atom in nine of ten, but about one magnetic run in fifty ended in another state."}, "notes": ["A learned potential took the relaxation's first steps, and DFT finished it. No distortion of lower symmetry was looked for, except any that an order of spins or orbitals brings, so the crystal may be unstable against one.", "The values with spin–orbit coupling rest on a further run, with no atom moved. All the others leave it out. In our tests on six compounds, our DFT code and VASP differed by 0.01 eV per atom on average in the coupling's effect on the formation energy.", "The hull is built from a list of measured and predicted phases of these elements, in the same method. Most of those were relaxed by a learned potential and then loosely by DFT, which in a few left the potential's cell as it was.", "In our tests the cohesive energies of 22 transition metals missed by 0.4 eV per atom on average, and a compound carries its elements' errors in proportion.", "The states at the Fermi level are averaged over about 0.1 eV.", "A label such as Sc1 counts that element's sites, in the structure's order.", "The formation energy is relative to hcp Sc (ferromagnetic in r²SCAN, unlike the real metal; the moments lower that metal by about 40 meV per Sc atom), hcp Ru and fcc Ir.", "Our list of phases has no other structure of this formula, so none was compared."], "values": {"formation_energy_eV_per_atom": -1.034, "energy_above_hull_meV_per_atom": 14, "cohesive_energy_eV_per_atom": 6.53, "band_gap_eV": 0.0, "states_at_fermi_level_per_eV_per_atom": 0.2, "unenhanced_sommerfeld_coefficient_mJ_per_K2_per_mol_of_atoms": 0.47, "density_g_per_cm3": 11.04, "volume_Å3_per_atom": 16.47, "magnetic_order": "none", "formation_energy_with_spin_orbit_eV_per_atom": -1.017, "band_gap_with_spin_orbit_eV": 0.0, "states_at_fermi_level_with_spin_orbit_per_eV_per_atom": 0.2, "dimensions_of_bonding": 3, "is_polar": false, "nearest_neighbours_Å": {"Sc–Ru": 2.75, "Sc–Ir": 2.77}, "neighbours": {"Sc1": "8 Ir at 2.78 Å and 6 Sc (4 at 3.20 and 2 at 3.24 Å)", "Sc2": "8 Ir (4 at 2.77 and 4 at 2.79 Å) and 6 Sc (4 at 3.20, 1 at 3.23 and 1 at 3.24 Å)", "Sc3": "4 Ru at 2.75 Å, 4 Ir at 2.80 Å and 6 Sc (1 at 3.13, 4 at 3.20 and 1 at 3.23 Å)", "Ru": "8 Sc at 2.75 Å, 4 Ru at 3.20 Å and 2 Ir at 3.21 Å", "Ir1": "8 Sc (4 at 2.78 and 4 at 2.79 Å) and 6 Ir (4 at 3.20 and 2 at 3.22 Å)", "Ir2": "8 Sc (4 at 2.77 and 4 at 2.80 Å), 5 Ir (4 at 3.20 and 1 at 3.22 Å) and 1 Ru at 3.21 Å"}, "lowest_mixture_of_other_formulas": [{"formula": "Sc6RuIr5", "space_group": "Cmmm", "share_of_atoms": 0.8, "formation_energy_eV_per_atom": -1.063, "structure_is_from": "Alexandria"}, {"formula": "Sc3RuIr2", "space_group": "P-3m1", "share_of_atoms": 0.2, "formation_energy_eV_per_atom": -0.985, "structure_is_from": "Alexandria"}], "energy_above_that_mixture_meV_per_atom": 14}, "structure": {"cell": {"a": 3.201, "c": 16.079}, "sites": [["Sc", "1a", 0, 0, 0], ["Sc", "2g", 0, 0, 0.2017], ["Sc", "2g", 0, 0, 0.4028], ["Ru", "1d", 0.5, 0.5, 0.5], ["Ir", "2h", 0.5, 0.5, 0.1002], ["Ir", "2h", 0.5, 0.5, 0.3005]], "relaxed_in": "r²SCAN", "before_relaxation": {"source": "a calculated one from the Alexandria database", "space_group": "P4/mmm", "cell": {"a": 3.216, "c": 16.159}, "sites": [["Sc", "1a", 0, 0, 0], ["Sc", "2g", 0, 0, 0.202], ["Sc", "2g", 0, 0, 0.4035], ["Ru", "1d", 0.5, 0.5, 0.5], ["Ir", "2h", 0.5, 0.5, 0.1003], ["Ir", "2h", 0.5, 0.5, 0.3007]]}}, "notes_on_the_results": {"notes": ["The relaxed crystal is itself among the listed phases, one from Alexandria.", "No lower state came from starting with parallel spins."]}, "run_times": {"relaxation_and_ground_state": ["The learned potential PET-MAD, first guess at the structure, which DFT may not use (10 atoms): 11 s on 4 vCPUs (AMD EPYC).", "Our DFT code, r²SCAN single point, 5 runs (10 atoms): from 10 s (256 k-points, light settings) to 20 s (256 k-points, spin-polarised, light settings) on 4 vCPUs (AMD EPYC), summing to 76 s.", "Our DFT code, r²SCAN relaxation (10 atoms, 256 k-points, 7 steps): 15 s on 16 vCPUs (AMD EPYC).", "Our DFT code, r²SCAN single point with band energies (10 atoms, 288 k-points, bands at 145 k-points): 13 s on 16 vCPUs (AMD EPYC).", "Our DFT code, r²SCAN single point with density of states (10 atoms, 162 k-points, 1,296-point k-mesh for the density of states): 18 s on 4 vCPUs (AMD EPYC).", "Our DFT code, r²SCAN+SOC single point with density of states (10 atoms, 162 k-points, 1,296-point k-mesh for the density of states): 29 s on 16 vCPUs (AMD EPYC).", "Together these used 22 vCPU-minutes."]}}